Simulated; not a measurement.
{"formula": "SrCuScS3", "space_group": "Cmcm", "property": "orbital make-up of the electronic states", "method": {"name": "r²SCAN, with Löwdin's projections of the states", "program": "our DFT code", "known_error": "In our tests on 61 crystals, our DFT code and VASP agreed within 0.05 eV on a centre and 1 point on a share nine times in ten, but another choice of orbitals often changes a share by 10 to 60% of itself, and typically moves a centre by 0.1 eV, or by 0.3 for an early metal's d and 0.7 for a metal's p."}, "notes": ["Our DFT code projects the states on free atoms' orbitals, made orthogonal by Löwdin's method, and our own script averages over energy, so counts and shares are approximate.", "A shell's centre is the mean energy of the middle 80% of its filled states, over all its element's atoms, and its marks are the means around their 10% and 90% points. Its count includes its share of the bonds, so a formally empty shell has one too.", "Energies are from the valence-band top, and states are counted down to −12 eV, or −17 for Sc 3d and S 3p. A shell may have gaps between its marks, so its centre is a mean and needn't be a level. Weight in a distant band can pull a mark far out, and the centre too.", "The shares of the highest filled and the lowest empty state are means over any states that are degenerate with them. Those within 0.3 eV can differ, since a flatter band nearby can outweigh that state.", "The rest of the states lies in shells that aren't named, such as most elements' outer s, or in no orbital, as between the atoms. Most metals' empty p shells aren't projected on, so their neighbours' counts and shares take in part of that weight.", "The empty d shell of Sr is projected on for the shares, and not for the counts.", "The d shells of Sr and Sc are wide enough to take in part of the neighbours' states, so their weight in the filled states can be too high.", "The remaining notes are on the crystal's structure and ground state.", "r²SCAN puts Cu's and Ag's filled d levels too high, so such a compound's gap is typically 0.6 to 1.1 eV too narrow, and can close."], "values": {"filled_shells": {"Cu 3d": {"electrons_per_atom": 9.7, "centre_eV": -2.19, "lower_mark_eV": -3.9, "upper_mark_eV": -0.8}, "Sc 3d": {"electrons_per_atom": 1.7, "centre_eV": null, "lower_mark_eV": null, "upper_mark_eV": -1.1}, "S 3p": {"electrons_per_atom": 5.0, "centre_eV": -3.22, "lower_mark_eV": -4.9, "upper_mark_eV": -1.0}}, "shares_within_0.3_eV_of_the_valence_band_top_percent": {"S 3p": 56, "Cu 3d": 38, "Sc 3d": 2, "Sr 4d": 2, "the rest": 2}, "shares_within_0.3_eV_of_the_conduction_band_bottom_percent": {"Sc 3d": 64, "Sr 4d": 19, "S 3p": 7, "Cu 3d": 4, "the rest": 7}, "shares_of_the_highest_filled_state_percent": {"S 3p": 62, "Cu 3d": 36, "Sr 4d": 1, "the rest": 1}, "shares_of_the_lowest_empty_state_percent": {"Sc 3d": 59, "Sr 4d": 22, "Cu 3d": 6, "S 3p": 5, "the rest": 7}}, "structure": {"cell": {"a": 3.827, "b": 12.906, "c": 9.744}, "sites": [["Sr", "4c", 0, 0.2522, 0.25], ["Cu", "4c", 0, 0.5292, 0.25], ["Sc", "4a", 0, 0, 0], ["S", "4c", 0, 0.9275, 0.25], ["S", "8f", 0, 0.3679, 0.5587]], "relaxed_in": "r²SCAN", "starting_structure": "a calculated one, made by putting other elements into a structure from the Materials Project or the Crystallography Open Database and relaxing it with the learned potential PET-OMat"}, "ground_state": {"method": "r²SCAN", "program": "our DFT code", "energy_above_hull_meV_per_atom": 0, "magnetic_order": "none"}, "notes_on_the_results": {"notes": ["Part of Sc 3d lies far down, among the s bands, which pull its lower mark down to −9.5 eV, and can pull its centre too, which comes out at −3.31 eV, so neither is given as a value."]}, "run_times": {"this_property": ["Our DFT code, r²SCAN single point with density of states, 2 runs (12 atoms, 147 k-points, 1,350-point k-mesh for the density of states): 25 to 26 s each on 16 vCPUs (AMD EPYC).", "Of these, the runs added for the analysis of the shells (methods run: r²SCAN) used 6.9 vCPU-minutes.", "Of these, the runs added for the analysis of the band edges (methods run: r²SCAN) used 6.7 vCPU-minutes.", "A calculation may also rest on runs that weren't added for it."]}}